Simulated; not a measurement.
{"reaction": "Hf(OMe)4(NH3) → Hf(OMe)4 + NH3", "what": "Loss of NH3 from amminetetramethoxohafnium as a neutral molecule, in the gas", "ligands": {"OMe": "methoxo", "NH3": "ammine"}, "about": "Each species is calculated as one uncharged molecule in vacuum, in its lowest form found, whatever its form in a real solid, liquid or vapour. Molecules are chosen to fill series, and some have never been made.", "series": ["Loss of NH3 from M(OMe)4(NH3) as a neutral molecule, in the gas", "Loss of L from Hf(OMe)4L as a neutral molecule, in the gas", "Loss of NH3 from Hf(NH3)Z4 as a neutral molecule, in the gas"], "method": {"program": "The DFT code, in Gaussian basis sets, with all electrons and scalar relativity (X2C).", "structures": "Shapes, conformers and spins were searched with the learned potential OrbMol-v2. The lowest few of each spin were then relaxed in PBE0-D3(BJ), which also gave the harmonic vibrations. That used x2c-TZVPPall on C and H, and the energies' basis on other atoms.", "energies": "Single points on those structures, each with a search for lower electronic states, in x2c-TZVPPall (quadruple zeta from K on) with added diffuse functions, and with no counterpoise correction. Open shells are unrestricted, and so is a singlet where that lowers it. Each species has the spin that is lowest in ωB97M-V, which is the main method. ωB97M(2) is a double hybrid.", "CCSD(T)": "On restricted Hartree–Fock orbitals, in x2c-TZVPPall, plus MP2's change on going to x2c-QZVPPall with added diffuse functions. Hf to Hg instead have cc-pwCVTZ-PP and cc-pwCVQZ-PP, with core potentials. The valence is correlated, with any shells just under it, and the rest is frozen. It isn't extrapolated to a complete basis.", "thermal_terms": "An ideal gas at 1 bar, of rigid rotors with PBE0-D3(BJ)'s unscaled harmonic vibrations. The entropy of modes under about 100 cm⁻¹ is damped by Grimme's formula. Only one conformer counts, so entropies and free energies of floppy molecules are rough. All the methods share these terms, and the spin–orbit shift.", "charges_and_bond_orders": "Intrinsic charges and spin populations come from the DFT code's own form of intrinsic atomic orbitals, and bond orders are Wiberg–Mayer indices in similar orbitals.", "spin_orbit_coupling": "Its shift is that of self-consistent two-component PBE0, in a triple-zeta basis with spin–orbit core potentials on heavy atoms. A light degenerate radical has its first-order lowering instead, and a free F, Cl or Br atom has its hydride's shift plus that lowering (an atom's from the DFT code's built-in PBE atom)."}, "check_against_measurements": "This reaction counts as unchecked, as the check had too few cases like it. On 25 measured binding enthalpies of neutral ligands (mostly CO on transition metals, and amines and ethers on group 13), ωB97M-V is off by a mean of 13 kJ/mol (12%), and misses the marks that were set beforehand.", "check_of_the_search": "Of 139 random reactions that were searched again, with 2.5 times the effort and other random starts, 0 of 263 species and 2 of 32 saddles came out over 4 kJ/mol lower. The largest fall in a barrier was 41 kJ/mol (13%). The reaction enthalpies moved by a mean of 0.1 kJ/mol (0.04%). That leaves out 1 whose repeat hadn't ended.", "products_less_reactants": {"enthalpy_at_298_K_kJ_per_mol": {"ωB97M-V": 60.0, "PBE0-D3(BJ)": 55.9, "r²SCAN-D4": 59.6, "ωB97M(2)": 60.0, "CCSD(T)": 57.6}, "agreement": "The 5 values agree on its sign. They span 4 kJ/mol, or 7% of ωB97M-V's.", "its_parts_kJ_per_mol": {"ωB97M-V electronic energy": 66.3, "spin–orbit shift": -0.1, "PBE0-D3(BJ) zero-point energy": -9.2, "heating to 298 K": 2.9}, "PBE0-D3(BJ)_entropy_at_298_K_J_per_mol_K": 132, "ωB97M-V_Gibbs_energy_at_1_bar_kJ_per_mol": {"298 K": 21, "500 K": -5, "700 K": -30}, "D3(BJ)_dispersion's_part_of_PBE0's_value_kJ_per_mol": 12.0}, "the_broken_bond_in_PBE0-D3(BJ)": {"ligand": "NH3", "distances_Å": {"Hf–N": 2.415}, "bond_order": 0.3, "relaxed_force_constant_N_per_m": 84, "ligand's_intrinsic_charge_e": 0.16, "ligand's_Bader_charge_e": 0.07, "electronic_energy_to_part_the_unrelaxed_fragments_kJ_per_mol": 106, "their_relaxation_afterwards_kJ_per_mol": {"the rest": -43, "the ligand": -1}}, "ceilings_on_the_rate": {"method": "A rough ceiling, as no path was searched: the equilibrium constant, times the rate at which the two products would rejoin if every collision of hard spheres 5 Å across did so, and at most kT/h. A barrier to rejoining, a change of spin or the need to line up makes the real rate lower, perhaps by powers of ten. It's the forward rate alone, in the high-pressure limit, so a small molecule at a reactor's pressure can be far slower, and a surface far faster. The rates aren't checked against measurements, and an error of 10 kJ/mol changes one 8-fold at 300 °C. The methods share their entropies, whose error can be tenfold too, and isn't in the spread.", "200 °C": {"log10_of_the_rate_per_s": {"ωB97M-V": 10.2, "PBE0-D3(BJ)": 10.6, "r²SCAN-D4": 10.2, "ωB97M(2)": 10.2, "CCSD(T)": 10.4}, "spread_across_methods_in_powers_of_ten": 0.5, "in_ωB97M-V": {"set_by": "the products' parting", "ΔH_kJ_per_mol": 58, "log10_of_the_prefactor_of_exp(−ΔH/RT)_per_s": 16.6}}, "300 °C": {"log10_of_the_rate_per_s": {"ωB97M-V": 11.2, "PBE0-D3(BJ)": 11.6, "r²SCAN-D4": 11.3, "ωB97M(2)": 11.2, "CCSD(T)": 11.5}, "spread_across_methods_in_powers_of_ten": 0.4, "in_ωB97M-V": {"set_by": "the products' parting", "ΔH_kJ_per_mol": 57, "log10_of_the_prefactor_of_exp(−ΔH/RT)_per_s": 16.4}}, "400 °C": {"log10_of_the_rate_per_s": {"ωB97M-V": 12.0, "PBE0-D3(BJ)": 12.3, "r²SCAN-D4": 12.0, "ωB97M(2)": 12.0, "CCSD(T)": 12.2}, "spread_across_methods_in_powers_of_ten": 0.3, "in_ωB97M-V": {"set_by": "the products' parting", "ΔH_kJ_per_mol": 55, "log10_of_the_prefactor_of_exp(−ΔH/RT)_per_s": 16.3}}}, "species": [{"species": "Hf(OMe)4(NH3)", "name": "amminetetramethoxohafnium", "formula": "C4H15HfNO4", "spin": "singlet", "starts_relaxed": {"by the learned potential": 48, "by DFT, until clearly higher": 2}, "in_PBE0-D3(BJ)": {"bonds_to_the_centre": [{"ligand": "OMe", "count": 3, "distances_Å": {"Hf–O": 1.965}, "bond_order": 0.85, "relaxed_force_constant_N_per_m": 235, "ligand's_intrinsic_charge_e": -0.46}, {"ligand": "OMe", "count": 1, "distances_Å": {"Hf–O": 1.92}, "bond_order": 1.0, "relaxed_force_constant_N_per_m": 390, "ligand's_intrinsic_charge_e": -0.37}, {"ligand": "NH3", "count": 1, "distances_Å": {"Hf–N": 2.415}, "bond_order": 0.3, "relaxed_force_constant_N_per_m": 84, "ligand's_intrinsic_charge_e": 0.16}], "angles_degrees": {"N–Hf–O": [80, 180], "O–Hf–O": [100, 117]}, "centre's_charge_e": {"intrinsic": 1.58, "Bader": 2.69}, "dipole_moment_D": 1.65, "highest_filled_level_eV": -7.09, "orbital_gap_eV": 6.69, "zero_point_energy_kJ_per_mol": 533.0, "entropy_at_298_K_J_per_mol_K": 591, "strongest_harmonic_infrared_bands_[cm⁻¹,km/mol]": [[1169, 631], [1192, 477], [1253, 392], [2985, 368], [3045, 323]], "atoms_Å": "Hf 0.000 0.000 0.000; C 3.097 -0.351 0.634; O 1.844 -0.668 0.126; H 3.441 -1.121 1.334; H 3.092 0.608 1.168; H 3.838 -0.280 -0.172; C -2.128 -0.674 2.260; O -1.356 -0.876 1.123; H -1.941 0.307 2.714; H -1.914 -1.438 3.017; H -3.197 -0.733 2.021; C -0.864 1.878 -2.413; O -0.587 0.694 -1.743; H -0.713 2.756 -1.773; H -1.903 1.894 -2.764; H -0.216 1.990 -3.291; C 0.316 2.845 1.648; O 0.188 1.654 0.957; H 0.460 2.664 2.719; H -0.579 3.466 1.529; H 1.175 3.420 1.286; N -0.247 -2.081 -1.201; H -0.932 -2.665 -0.740; H 0.639 -2.571 -1.229; H -0.552 -1.899 -2.149"}}, {"species": "Hf(OMe)4", "name": "tetramethoxohafnium", "formula": "C4H12HfO4", "spin": "singlet", "starts_relaxed": {"by the learned potential": 32, "by DFT, until clearly higher": 1}, "in_PBE0-D3(BJ)": {"bonds_to_the_centre": [{"ligand": "OMe", "count": 4, "distances_Å": {"Hf–O": 1.915}, "bond_order": 0.96, "relaxed_force_constant_N_per_m": 408, "ligand's_intrinsic_charge_e": -0.39}], "angles_degrees": {"O–Hf–O": [109, 110]}, "centre's_charge_e": {"intrinsic": 1.58, "Bader": 2.69}, "dipole_moment_D": 0.06, "highest_filled_level_eV": -7.51, "orbital_gap_eV": 7.24, "zero_point_energy_kJ_per_mol": 433.2, "entropy_at_298_K_J_per_mol_K": 530, "strongest_harmonic_infrared_bands_[cm⁻¹,km/mol]": [[210, 117], [489, 280], [1229, 2054], [3002, 508], [3067, 325]], "atoms_Å": "Hf 0.000 0.000 0.000; C -1.729 -0.359 2.786; O -1.004 -0.218 1.616; H -2.666 -0.895 2.602; H -1.158 -0.920 3.533; H -1.976 0.620 3.212; C -1.537 -1.519 -2.493; O -0.899 -0.893 -1.437; H -1.780 -0.801 -3.283; H -0.901 -2.298 -2.926; H -2.470 -1.989 -2.163; C 3.018 -1.276 0.395; O 1.749 -0.748 0.228; H 3.200 -2.086 -0.318; H 3.142 -1.680 1.406; H 3.783 -0.508 0.240; C 0.259 3.214 -0.699; O 0.148 1.866 -0.403; H 1.310 3.503 -0.807; H -0.257 3.451 -1.635; H -0.182 3.825 0.096"}}, {"species": "NH3", "name": "ammonia", "formula": "H3N", "smiles": "N", "spin": "singlet"}], "run_times": ["search over shapes, conformers and spins, with the learned potential OrbMol-v2, 3 runs (4 to 25 atoms): 11 to 411 s each on 4 vCPUs (AMD EPYC).", "PBE0-D3(BJ) relaxations and vibrations, in the DFT code (25 atoms): 347 s on 16 vCPUs (AMD EPYC).", "single points in four functionals, with PBE0's charges and bond orders, in the DFT code (25 atoms): 165 s on 16 vCPUs (AMD EPYC).", "PBE0-D3(BJ) relaxations and vibrations, in the DFT code (21 atoms): 184 s on 8 vCPUs (AMD EPYC).", "single points in four functionals, with PBE0's charges and bond orders, in the DFT code (21 atoms): 114 s on 8 vCPUs (AMD EPYC).", "PBE0-D3(BJ) relaxations and vibrations, in the DFT code (4 atoms): 7 s on 4 vCPUs (AMD EPYC).", "single points in four functionals, with PBE0's charges and bond orders, in the DFT code (4 atoms): 15 s on 4 vCPUs (AMD EPYC).", "PBE0 single points without and with spin–orbit coupling, in the DFT code, 2 runs (21 to 25 atoms): 9 to 22 s each on 8 vCPUs (AMD EPYC).", "CCSD(T) in a triple-zeta basis, and MP2 in a quadruple-zeta one, in the DFT code (25 atoms): 42 s on one H100.", "CCSD(T) in a triple-zeta basis, and MP2 in a quadruple-zeta one, in the DFT code (21 atoms): 528 s on 32 vCPUs (AMD EPYC).", "PBE0 single points without and with spin–orbit coupling, in the DFT code (4 atoms): 3 s on 4 vCPUs (AMD EPYC).", "CCSD(T) in a triple-zeta basis, and MP2 in a quadruple-zeta one, in the DFT code (4 atoms): 3 s on 4 vCPUs (AMD EPYC).", "PBE0-D3(BJ) single points of the two unrelaxed fragments, in the DFT code (21 atoms): 39 s on 8 vCPUs (AMD EPYC)."]}